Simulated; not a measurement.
{"formula": "TlCdMoF7", "space_group": "Cmcm", "property": "relaxed structure and formation energy", "method": {"name": "r²SCAN+U (U = 2.7 eV on Mo)", "program": "our DFT code", "known_error": "On oxides and halides with a U in our tests, it missed measured formation enthalpies by 0.03 eV per atom and volumes by 1% on average. Its competing phases and elements may have used any of our builds. Put on one zero, their energies agreed within 0.13 meV per atom in nine of ten, but about one magnetic run in fifty ended in another state."}, "notes": ["A learned potential took the relaxation's first steps, and DFT finished it. No distortion of lower symmetry was looked for, except any that an order of spins or orbitals brings, so the crystal may be unstable against one.", "The values with spin–orbit coupling rest on a further run, with no atom moved and the spins started along c. All the others leave it out. In our tests on six compounds, our DFT code and VASP differed by 0.01 eV per atom on average in the coupling's effect on the formation energy.", "The hull is built from a list of measured and predicted phases of these elements, in the same method. Most of those were relaxed by a learned potential and then loosely by DFT, which in a few left the potential's cell as it was.", "The energies of the metals with a U, and of O₂, F₂ and Cl₂, each have a shift that is fitted to measured formation enthalpies.", "In our tests on fluorides of Cr and Co, the method favoured the metal's higher valence by about 0.2 eV per metal atom, which bears on the energy above the hull.", "A label such as F1 counts that element's sites, in the structure's order.", "The formation energy is relative to hcp Tl, hcp Cd, Mo's fitted energy and F₂'s fitted energy.", "Our list of phases has no other structure of this formula, so none was compared.", "The gap in r²SCAN+U may be too narrow, but a U on Mo or W can also open a gap in a crystal that is really a metal.", "r²SCAN+U can choose the wrong magnetic order, or give one to a crystal that really has none."], "caution": "Some of these results are doubtful; see the notes after them.", "values": {"formation_energy_eV_per_atom": -2.562, "energy_above_hull_meV_per_atom": 0, "band_gap_eV": 3.39, "gap_is_direct": false, "least_direct_gap_eV": 3.43, "density_g_per_cm3": 5.82, "volume_Å3_per_atom": 15.58, "magnetic_order": "ferromagnetic", "kind_of_order_is_decided_in_this_method": false, "net_moment_μB_per_formula_unit": 2.0, "formation_energy_with_spin_orbit_eV_per_atom": -2.539, "band_gap_with_spin_orbit_eV": 3.32, "dimensions_of_bonding": 3, "is_polar": false, "nearest_neighbours_Å": {"Mo–F": 1.98, "Cd–F": 2.22, "Tl–F": 2.93}, "neighbours": {"Tl": "10 F (4 at 2.93, 4 at 2.99 and 2 at 3.25 Å)", "Cd": "7 F at 2.22 to 2.31 Å [CdF₇ pentagonal bipyramid]", "Mo": "7 F (1 at 1.98, 2 at 2.02 and 4 at 2.04 Å) [MoF₇ pentagonal bipyramid]", "F1": "1 Mo at 1.98 Å and 1 Cd at 2.23 Å (Mo–F–Cd 180°)", "F2": "1 Mo at 2.02 Å, 1 Cd at 2.22 Å (Mo–F–Cd 175°) and 1 Tl at 3.25 Å", "F3 and F4": "1 Mo at 2.04 Å, 1 Cd at 2.25 to 2.31 Å (Mo–F–Cd 112 to 114°) and 2 Tl at 2.93 to 2.99 Å"}, "shortest_distances_of_other_pairs_Å": {"Cd–Mo": 3.6, "Tl–Mo": 3.94, "Tl–Cd": 3.98}, "lowest_mixture_of_other_formulas": [{"formula": "CdF2", "space_group": "Fm-3m", "share_of_atoms": 0.3, "formation_energy_eV_per_atom": -2.509, "structure_is_from": "the Materials Project"}, {"formula": "Tl2MoF6", "space_group": "P-1", "share_of_atoms": 0.3, "formation_energy_eV_per_atom": -2.464, "structure_is_from": "OQMD"}, {"formula": "TlMoF6", "space_group": "P-1", "share_of_atoms": 0.267, "formation_energy_eV_per_atom": -2.551, "structure_is_by_analogy": true}, {"formula": "MoF3", "space_group": "R-3c", "share_of_atoms": 0.133, "formation_energy_eV_per_atom": -2.795, "structure_is_from": "the Materials Project"}], "energy_above_that_mixture_meV_per_atom": -17}, "structure": {"cell": {"a": 6.756, "b": 10.905, "c": 8.46}, "sites": [["Tl", "4a", 0, 0, 0], ["Cd", "4c", 0, 0.3095, 0.25], ["Mo", "4c", 0, 0.6956, 0.25], ["F", "4c", 0, 0.5144, 0.25], ["F", "8f", 0, 0.298, 0.5118], ["F", "8g", 0.1731, 0.8488, 0.25], ["F", "8g", 0.2109, 0.1428, 0.25]], "relaxed_in": "r²SCAN+U (U = 2.7 eV on Mo)", "before_relaxation": {"source": "a calculated one from the Open Quantum Materials Database", "space_group": "Cmcm", "cell": {"a": 6.69, "b": 10.685, "c": 8.357}, "sites": [["Tl", "4a", 0, 0, 0], ["Cd", "4c", 0, 0.3054, 0.25], ["Mo", "4c", 0, 0.6942, 0.25], ["F", "4c", 0, 0.5103, 0.25], ["F", "8f", 0, 0.2977, 0.5108], ["F", "8g", 0.1738, 0.8509, 0.25], ["F", "8g", 0.2085, 0.1363, 0.25]]}}, "notes_on_the_results": {"notes": ["The lowest orders that were compared lie within 1 meV per magnetic atom of each other, so in this method the crystal would order only below about 10 K, if at all, unless other pairs of spins couple more strongly.", "Through its 10 F, Tl shares faces with 2 Tl, 2 Cd and 2 Mo, and corners with 4 Cd and 4 Mo. Through its 7 F, Cd shares faces with 2 Tl, edges with 2 Mo, and corners with 4 Tl and 3 Mo. Through its 7 F, Mo shares faces with 2 Tl, edges with 2 Cd, and corners with 4 Tl and 3 Cd.", "The magnetic order is undecided, since the lowest states are too close to rank with confidence.", "The gap depends on the order: in r²SCAN+U and on the same k-points, another state, with opposed spins and no net moment, has a gap that is 0.16 eV wider.", "Occupations of the d shells' natural orbitals, out of 1 for each spin, with U = 2.7 eV on Mo: Mo, majority 0.98, 0.97, 0.27 × 2, 0.26 and minority 0.25, 0.23, 0.22, 0.14, 0.13.", "The electrons with a U may settle in several states, and this is the lowest that a search found in this cell.", "The band gap is indirect, from the zone-boundary point k = (0.5, 0.5, 0) to Γ. Both edges of the gap belong to the majority spin. The least direct gap within one spin lies at the zone-boundary point k = (0.5, 0.5, 0). Here k is in the reciprocal axes of the conventional cell."]}, "run_times": {"relaxation_and_ground_state": ["The learned potential PET-MAD, first guess at the structure, which DFT may not use (20 atoms): 14 s on 4 vCPUs (AMD EPYC).", "Our DFT code, r²SCAN+U single point, 13 runs: from 15 s (20 atoms, 3×3×3 k-mesh, light settings) to 58 s (40 atoms, 12 k-points, spin-polarised, light settings) on 4 vCPUs (Intel Xeon), summing to 7.5 min.", "Our DFT code, r²SCAN+U single point, 5 runs (40 atoms, spin-polarised, light settings): from 8 s (18 k-points) to 11 s (16 k-points) on 16 vCPUs (AMD EPYC), summing to 47 s.", "Our DFT code, r²SCAN+U search for the lowest filling of the orbitals, 2 runs (20 atoms, 16 k-points, spin-polarised, light settings): 27 to 40 s each on 4 vCPUs.", "Our DFT code, r²SCAN+U relaxation, 3 runs (spin-polarised): from 15 s (20 atoms, 144 k-points, 2 steps) to 61 s (40 atoms, 72 k-points, 2 steps) on 16 vCPUs, summing to 1.8 min.", "Our DFT code, r²SCAN+U single point with band energies, 4 runs (20 atoms, spin-polarised): from 11 s (3×3×3 k-mesh, bands at 13 k-points) to 14 s (144 k-points, bands at 10 k-points) on 16 vCPUs (AMD EPYC), summing to 52 s.", "Our DFT code, r²SCAN+U+SOC single point with band energies (20 atoms, 3×3×3 k-mesh, bands at 13 k-points): 14 s on 16 vCPUs (AMD EPYC).", "Together these used 94 vCPU-minutes."]}}